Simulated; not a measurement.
{"material": "TaGe₂ on ZnSe(001)", "family": "semiconductors under one contact", "design": {"semiconductor": "ZnSe", "face": "(001)", "contact": "TaGe2"}, "name": "TaGe₂ on ZnSe(001)", "semiconductor": "ZnSe", "semiconductor_face": "(001)", "contact": "TaGe2", "contact_structure": "CrSi₂ type", "contact_space_group": "P6_222", "spin": "none, so any magnetic order is left out", "terminating_element": null, "segregated_element": null, "method": "Periodic cells of alternating semiconductor and contact, each with two interfaces and its own orientation of the contact, which takes the strain. The learned potential PET-MAD chose each cell's endings and arrangement. Our DFT code then relaxed all but the semiconductor's middle in r²SCAN (PAW, 480 eV). A barrier joins r²SCAN's Fermi level to the bulk's HSE06 band edges through the electrostatic potential in that middle, with spin–orbit coupling in the valence edge. It and the interface energy are means of the cell's two interfaces. The interface energy is against the bulk semiconductor and the strained contact, whose strain energy is the learned potential's, at the chemical potentials given, which are in the middle of any range that is left free, and against the pure element for any added atoms. That with no reservoir has each cell at the potentials that favour it least, of those that the two crystals allow. A relaxation has settled once its forces are under 0.12 eV/Å and the next step promises under 0.03 eV, or once they are under 0.35 eV/Å and two steps have gained under 0.03 eV.", "check_against_measurements": {"summary": "The calculated electron barriers were compared with 84 published values, for cleanly laid metals and a few silicides on 16 semiconductors, and their difference between two semiconductors under one contact was 0.42 eV off (root mean square), or 0.38 eV without two partly finished cases. Diamond, SiC, GaN and ZnO were then set aside, as their barriers had been 0.6 to 1.2 eV off in separate checks of changing the contact, and on the other eleven it was 0.30 eV off, against 0.58 eV for predicting none, with barriers that were 0.16 eV too low on average, and nearly 0.4 eV on ZnS, ZnTe and CdTe. The difference between two contacts on one III–V crystal was worse than predicting none, and so was that between two nitrides or other such compounds on Si or Ge. On Ge, counting a later comparison, six of the seven contacts that were calculated under 0.35 eV measure 0.49 to 0.60. The ordered alloys, InAs, GaSb, AlSb, AlP, BP, BAs, BeTe, CdSe, the polar faces of CdS, compound contacts on any of these but Si and Ge, hole barriers, interface energies and the effect of changing the face are unchecked.", "properties": {"electron barrier": {"bar": "missed, with an error in a change of 0.42 eV, against a bar of 0.40 and 1.50 for predicting no change, once two partly finished cases are counted", "least_change_taken_as_resolved": "0.45 eV"}}, "failed": {"a barrier's change between two contacts on one III–V crystal": "an error in a change of 0.22 eV, against a bar of 0.40 and 0.17 for predicting no change", "a barrier's change between two nitrides or other such compounds on Si or Ge": "an error in a change of 0.36 eV, against a bar of 0.40 and 0.26 for predicting no change"}}, "notes": ["every interface is clean and at 0 K; the search lets the outer 3 to 4 Å of each crystal mix, which for a reactive metal can take up most or all of the contact, as that may be only 11 Å thick", "the search is short and can miss the lowest arrangement, and the barriers have no image lowering or band bending", "the k-mesh is shifted to leave out the zone's centre, so states at a band's very edge aren't sampled; a negative barrier means that the Fermi level lies in the band, and its size is rough", "VASP supplied the band edges' small steps from the k-mesh to the true extrema, and the spin–orbit shift"], "caution": "Some of these results are doubtful; see the notes after them.", "electron_barrier_eV": 1.29, "hole_barrier_eV": 1.0, "hse06_band_gap_eV": 2.29, "interface_energy_J_per_m2": 0.96, "interface_energy_with_no_reservoir_J_per_m2": 1.59, "values_are": "means over the cells", "cells_without_a_result": 0, "barrier_standard_error_eV": 0.13, "barrier_standard_error_is": "from the difference between a cell's two interfaces", "chemical_potentials_against_the_elements_eV": {"Zn": -0.85, "Se": -0.85, "Ta": -0.3, "Ge": -0.15}, "cells": [{"contact_face": "(10-10)", "contact_strains_percent": [0.9, -5.0], "area_angstrom2": 96.3, "formula": "Ge54Se55Ta33Zn47", "electron_barrier_eV": 1.32, "hole_barrier_eV": 0.97, "interface_energy_J_per_m2": 0.84, "rough_electron_barriers_at_the_semiconductors_upper_and_lower_faces_from_the_field_in_its_middle_eV": [1.08, 1.57], "k_mesh": [4, 2, 1], "largest_force_eV_per_angstrom": 0.082, "relaxation_settled": true, "thickest_mixed_layer_angstrom": 0.0, "contact_atoms": 87, "contact_atoms_over_3.6_angstrom_from_the_semiconductors": 62, "structure_from_the_learned_potential": {"lattice_angstrom": [[8.015, 0.0, 0.0], [0.0, 12.022, 0.0], [2.355, -0.035, 39.504]], "species": ["Ge", "Ge", "Ge", "Ge", "Ge", "Ge", "Ta", "Ta", "Ta", "Ge", "Ge", "Ge", "Ge", "Ge", "Ge", "Ge", "Ge", "Ge", "Ta", "Ta", "Ta", "Ta", "Ta", "Ta", "Se", "Se", "Se", "Se", "Se", "Se", "Zn", "Zn", "Zn", "Zn", "Zn", "Se", "Se", "Se", "Se", "Se", "Se", "Zn", "Zn", "Zn", "Zn", "Zn", "Zn", "Se", "Se", "Se", "Se", "Se", "Se", "Zn", "Zn", "Zn", "Zn", "Zn", "Zn", "Se", "Se", "Se", "Se", "Se", "Se", "Zn", "Zn", "Zn", "Zn", "Zn", "Zn", "Se", "Se", "Se", "Se", "Se", "Se", "Zn", "Zn", "Zn", "Zn", "Zn", "Zn", "Se", "Se", "Se", "Se", "Se", "Se", "Zn", "Zn", "Zn", "Zn", "Zn", "Zn", "Se", "Se", "Se", "Se", "Se", "Se", "Zn", "Zn", "Zn", "Zn", "Zn", "Zn", "Se", "Se", "Se", "Se", "Se", "Se", "Zn", "Zn", "Zn", "Zn", "Zn", "Zn", "Se", "Se", "Se", "Se", "Se", "Se", "Se", "Ta", "Ta", "Ta", "Ta", "Ta", "Ta", "Ge", "Ge", "Ge", "Ge", "Ge", "Ge", "Ge", "Ge", "Ge", "Ta", "Ta", "Ta", "Ge", "Ge", "Ge", "Ge", "Ge", "Ge", "Ge", "Ge", "Ge", "Ta", "Ta", "Ta", "Ta", "Ta", "Ta", "Ge", "Ge", "Ge", "Ge", "Ge", "Ge", "Ge", "Ge", "Ge", "Ta", "Ta", "Ta", "Ge", "Ge", "Ge", "Ge", "Ge", "Ge", "Ge", "Ge", "Ge", "Ta", "Ta", "Ta", "Ta", "Ta", "Ta", "Ge", "Ge", "Ge"], "cartesian_positions_angstrom": [[5.81, 11.687, -15.99], [6.276, 8.332, -15.987], [3.197, 7.619, -15.92], [0.871, 0.38, -15.92], [3.552, 4.355, -15.894], [0.515, 3.642, -15.897], [2.031, 10.01, -15.414], [7.404, 6.0, -15.39], [4.667, 1.989, -15.388], [4.445, 9.7, -14.664], [7.639, 10.315, -14.661], [6.962, 1.68, -14.334], [5.115, 6.315, -14.332], [2.329, 2.214, -14.295], [1.728, 5.791, -14.292], [6.034, 3.997, -13.7], [0.818, 8.136, -13.573], [3.251, 11.897, -13.593], [5.797, 11.414, -13.187], [3.354, 7.667, -13.169], [6.287, 8.594, -13.184], [0.709, 0.335, -13.164], [0.503, 3.669, -13.101], [3.55, 4.34, -13.092], [4.422, 9.601, -11.59], [7.659, 10.417, -11.582], [7.957, 5.73, -11.397], [4.065, 2.301, -11.377], [0.176, 1.974, -11.177], [3.836, 6.036, -11.166], [5.992, 2.07, -9.91], [6.037, 5.934, -9.909], [1.738, 6.038, -9.726], [2.26, 1.989, -9.717], [6.029, 10.011, -9.653], [1.942, 8.145, -8.636], [2.068, 11.898, -8.635], [5.998, 0.065, -8.469], [6.035, 7.938, -8.463], [6.015, 4.003, -8.424], [2.003, 4.014, -8.405], [3.869, 8.004, -7.172], [0.145, 0.011, -7.169], [3.908, -0.01, -7.094], [0.108, 8.023, -7.091], [3.998, 4.02, -7.005], [0.014, 3.996, -7.001], [4.006, 1.988, -5.647], [4.007, 6.046, -5.657], [4.008, 9.993, -5.683], [0.0, 1.968, -5.656], [0.001, 6.027, -5.645], [-0.001, 10.042, -5.683], [6.011, 10.018, -4.25], [6.011, 2.004, -4.25], [6.011, 6.011, -4.25], [2.004, 10.018, -4.25], [2.004, 2.004, -4.25], [2.004, 6.011, -4.25], [6.011, 12.022, -2.834], [6.011, 4.007, -2.834], [6.011, 8.014, -2.834], [2.004, 12.022, -2.834], [2.004, 4.007, -2.834], [2.004, 8.014, -2.834], [0.0, 8.014, -1.417], [0.0, 0.0, -1.417], [0.0, 4.007, -1.417], [4.007, 8.014, -1.417], [4.007, 0.0, -1.417], [4.007, 4.007, -1.417], [0.0, 10.018, 0.0], [0.0, 2.004, 0.0], [0.0, 6.011, 0.0], [4.007, 10.018, 0.0], [4.007, 2.004, 0.0], [4.007, 6.011, 0.0], [2.004, 6.011, 1.417], [2.004, 10.018, 1.417], [2.004, 2.004, 1.417], [6.011, 6.011, 1.417], [6.011, 10.018, 1.417], [6.011, 2.004, 1.417], [2.004, 8.014, 2.834], [2.004, 12.022, 2.834], [2.004, 4.007, 2.834], [6.011, 8.014, 2.834], [6.011, 12.022, 2.834], [6.011, 4.007, 2.834], [4.007, 4.007, 4.25], [4.007, 8.014, 4.25], [4.007, 0.0, 4.25], [0.0, 4.007, 4.25], [0.0, 8.014, 4.25], [0.0, 0.0, 4.25], [4.02, 6.012, 5.673], [4.038, 10.023, 5.652], [4.017, 1.997, 5.666], [-0.024, 6.02, 5.688], [-0.021, 10.022, 5.672], [-0.018, 1.989, 5.682], [2.018, 10.037, 7.014], [2.01, 1.959, 7.061], [2.006, 6.03, 7.063], [5.996, 1.99, 7.116], [6.006, 10.03, 7.119], [5.996, 6.01, 7.138], [1.936, 3.984, 8.412], [2.093, 8.075, 8.44], [2.098, 11.976, 8.494], [5.963, 3.984, 8.547], [5.994, 8.042, 8.569], [6.01, 12.014, 8.583], [0.089, 8.1, 9.792], [0.093, 0.038, 9.862], [3.879, 4.003, 9.891], [0.018, 3.963, 9.937], [4.002, 8.165, 10.043], [4.035, 11.867, 10.068], [0.175, 6.144, 11.181], [3.449, 6.06, 11.181], [0.264, 10.04, 11.322], [3.494, 1.905, 11.358], [7.994, 1.908, 11.35], [4.186, 10.011, 11.681], [5.858, 4.153, 12.142], [1.649, 1.723, 13.323], [1.943, 10.212, 13.392], [7.191, 6.084, 13.457], [6.778, 9.74, 13.426], [4.253, 5.625, 13.524], [4.706, 2.383, 13.59], [5.769, 0.033, 13.912], [2.99, 7.915, 13.969], [0.372, 3.878, 14.033], [0.183, 11.786, 14.549], [5.465, 7.733, 14.559], [0.554, 8.201, 14.572], [3.326, 0.164, 14.605], [2.818, 3.722, 14.723], [5.983, 4.274, 15.045], [1.694, 5.97, 15.574], [4.392, 9.97, 15.562], [7.066, 1.942, 15.621], [1.859, 10.304, 16.177], [6.91, 9.65, 16.198], [1.583, 1.629, 16.219], [7.235, 6.304, 16.292], [4.552, 2.243, 16.322], [4.177, 5.678, 16.364], [5.733, 11.954, 16.853], [0.402, 3.953, 16.908], [3.034, 7.996, 16.839], [3.242, 0.267, 17.734], [5.927, 4.284, 17.808], [0.569, 8.296, 17.732], [2.859, 3.641, 17.78], [5.524, 7.658, 17.741], [0.197, 11.652, 17.725], [4.389, 9.977, 18.406], [7.056, 1.944, 18.433], [1.722, 5.978, 18.427], [4.612, 2.278, 19.22], [7.28, 6.296, 19.202], [1.939, 10.289, 19.161], [1.5, 1.633, 19.188], [4.166, 5.641, 19.232], [6.84, 9.657, 19.166], [5.723, 11.97, 19.863], [0.38, 3.959, 19.868], [3.052, 7.971, 19.861], [3.258, 0.246, 20.61], [5.941, 4.253, 20.65], [0.59, 8.263, 20.6], [2.843, 3.667, 20.633], [5.52, 7.68, 20.612], [0.177, 11.684, 20.595], [7.056, 1.958, 21.3], [1.718, 5.96, 21.298], [4.388, 9.973, 21.272], [4.573, 2.302, 22.065], [7.251, 6.298, 22.031], [1.905, 10.307, 22.017], [4.199, 5.62, 22.066], [6.871, 9.637, 22.017], [1.524, 1.624, 22.027], [5.69, 11.977, 22.829], [0.38, 3.96, 22.869], [3.089, 7.968, 22.829]]}, "structure_relaxed_in_r2scan": {"lattice_angstrom": [[8.015, 0.0, 0.0], [0.0, 12.022, 0.0], [2.364, -0.041, 39.517]], "species": ["Ge", "Ge", "Ge", "Ge", "Ge", "Ge", "Ta", "Ta", "Ta", "Ge", "Ge", "Ge", "Ge", "Ge", "Ge", "Ge", "Ge", "Ge", "Ta", "Ta", "Ta", "Ta", "Ta", "Ta", "Se", "Se", "Se", "Se", "Se", "Se", "Zn", "Zn", "Zn", "Zn", "Zn", "Se", "Se", "Se", "Se", "Se", "Se", "Zn", "Zn", "Zn", "Zn", "Zn", "Zn", "Se", "Se", "Se", "Se", "Se", "Se", "Zn", "Zn", "Zn", "Zn", "Zn", "Zn", "Se", "Se", "Se", "Se", "Se", "Se", "Zn", "Zn", "Zn", "Zn", "Zn", "Zn", "Se", "Se", "Se", "Se", "Se", "Se", "Zn", "Zn", "Zn", "Zn", "Zn", "Zn", "Se", "Se", "Se", "Se", "Se", "Se", "Zn", "Zn", "Zn", "Zn", "Zn", "Zn", "Se", "Se", "Se", "Se", "Se", "Se", "Zn", "Zn", "Zn", "Zn", "Zn", "Zn", "Se", "Se", "Se", "Se", "Se", "Se", "Zn", "Zn", "Zn", "Zn", "Zn", "Zn", "Se", "Se", "Se", "Se", "Se", "Se", "Se", "Ta", "Ta", "Ta", "Ta", "Ta", "Ta", "Ge", "Ge", "Ge", "Ge", "Ge", "Ge", "Ge", "Ge", "Ge", "Ta", "Ta", "Ta", "Ge", "Ge", "Ge", "Ge", "Ge", "Ge", "Ge", "Ge", "Ge", "Ta", "Ta", "Ta", "Ta", "Ta", "Ta", "Ge", "Ge", "Ge", "Ge", "Ge", "Ge", "Ge", "Ge", "Ge", "Ta", "Ta", "Ta", "Ge", "Ge", "Ge", "Ge", "Ge", "Ge", "Ge", "Ge", "Ge", "Ta", "Ta", "Ta", "Ta", "Ta", "Ta", "Ge", "Ge", "Ge"], "cartesian_positions_angstrom": [[5.817, 11.66, -15.963], [6.249, 8.362, -15.965], [3.165, 7.603, -15.91], [0.886, 0.397, -15.909], [3.527, 4.377, -15.87], [0.52, 3.619, -15.872], [2.028, 10.01, -15.474], [7.408, 6.002, -15.425], [4.653, 1.995, -15.424], [4.422, 9.696, -14.603], [7.649, 10.327, -14.602], [7.027, 1.688, -14.418], [5.044, 6.313, -14.406], [2.308, 2.233, -14.28], [1.741, 5.768, -14.289], [6.026, 3.996, -13.871], [0.792, 8.117, -13.775], [3.258, 11.904, -13.777], [5.808, 11.454, -13.191], [3.344, 7.664, -13.121], [6.262, 8.57, -13.188], [0.706, 0.343, -13.116], [0.489, 3.656, -13.093], [3.553, 4.345, -13.085], [4.402, 9.647, -11.587], [7.657, 10.378, -11.58], [7.94, 5.776, -11.423], [4.092, 2.236, -11.416], [0.144, 1.99, -11.159], [3.87, 6.018, -11.155], [5.947, 2.066, -9.847], [6.088, 5.945, -9.85], [1.714, 6.046, -9.722], [2.293, 1.972, -9.719], [6.025, 10.017, -9.679], [1.947, 8.154, -8.638], [2.066, 11.884, -8.636], [5.995, 0.057, -8.446], [6.035, 7.954, -8.448], [6.014, 4.006, -8.396], [2.005, 4.01, -8.421], [3.866, 8.004, -7.17], [0.147, 0.01, -7.168], [3.901, -0.015, -7.085], [0.112, 8.028, -7.085], [3.99, 4.026, -6.992], [0.021, 3.988, -6.991], [4.004, 1.988, -5.646], [4.004, 6.05, -5.654], [4.004, 9.992, -5.679], [0.004, 1.964, -5.653], [0.004, 6.026, -5.646], [0.004, 10.043, -5.679], [6.011, 10.018, -4.25], [6.011, 2.004, -4.25], [6.011, 6.011, -4.25], [2.004, 10.018, -4.25], [2.004, 2.004, -4.25], [2.004, 6.011, -4.25], [6.011, 12.022, -2.834], [6.011, 4.007, -2.834], [6.011, 8.014, -2.834], [2.004, 12.022, -2.834], [2.004, 4.007, -2.834], [2.004, 8.014, -2.834], [0.0, 8.014, -1.417], [0.0, 0.0, -1.417], [0.0, 4.007, -1.417], [4.007, 8.014, -1.417], [4.007, 0.0, -1.417], [4.007, 4.007, -1.417], [0.0, 10.018, 0.0], [0.0, 2.004, 0.0], [0.0, 6.011, 0.0], [4.007, 10.018, 0.0], [4.007, 2.004, 0.0], [4.007, 6.011, 0.0], [2.004, 6.011, 1.417], [2.004, 10.018, 1.417], [2.004, 2.004, 1.417], [6.011, 6.011, 1.417], [6.011, 10.018, 1.417], [6.011, 2.004, 1.417], [2.004, 8.014, 2.834], [2.004, 12.022, 2.834], [2.004, 4.007, 2.834], [6.011, 8.014, 2.834], [6.011, 12.022, 2.834], [6.011, 4.007, 2.834], [4.007, 4.007, 4.25], [4.007, 8.014, 4.25], [4.007, 0.0, 4.25], [0.0, 4.007, 4.25], [0.0, 8.014, 4.25], [0.0, 0.0, 4.25], [4.016, 6.011, 5.678], [4.038, 10.024, 5.647], [4.015, 1.999, 5.663], [-0.02, 6.019, 5.689], [-0.026, 10.022, 5.668], [-0.007, 1.99, 5.68], [2.013, 10.041, 6.993], [2.015, 1.985, 7.065], [2.003, 6.006, 7.071], [6.0, 1.991, 7.094], [6.001, 10.025, 7.113], [5.998, 6.01, 7.13], [1.956, 3.983, 8.46], [2.078, 8.077, 8.42], [2.098, 11.982, 8.473], [5.984, 3.978, 8.524], [5.977, 8.044, 8.569], [6.003, 12.016, 8.567], [0.082, 8.107, 9.776], [0.091, 0.049, 9.821], [3.942, 4.054, 9.91], [0.002, 3.978, 9.961], [3.964, 8.178, 10.027], [4.025, 11.843, 10.039], [0.161, 6.166, 11.194], [3.438, 6.09, 11.218], [0.255, 10.061, 11.32], [3.491, 1.881, 11.38], [7.99, 1.882, 11.37], [4.163, 10.008, 11.673], [5.837, 4.149, 12.154], [1.64, 1.668, 13.327], [1.934, 10.253, 13.384], [7.217, 6.117, 13.496], [6.785, 9.733, 13.434], [4.214, 5.594, 13.555], [4.683, 2.394, 13.604], [5.757, 0.026, 13.942], [3.018, 7.934, 14.042], [0.33, 3.851, 14.073], [0.151, 11.738, 14.592], [5.473, 7.696, 14.582], [0.58, 8.246, 14.567], [3.34, 0.192, 14.629], [2.782, 3.68, 14.749], [5.979, 4.276, 15.021], [1.682, 5.971, 15.55], [4.409, 9.966, 15.546], [7.056, 1.935, 15.638], [1.86, 10.31, 16.186], [6.92, 9.636, 16.216], [1.572, 1.61, 16.232], [7.208, 6.349, 16.284], [4.527, 2.247, 16.322], [4.189, 5.674, 16.359], [5.726, 11.951, 16.845], [0.393, 3.958, 16.884], [3.038, 7.989, 16.801], [3.262, 0.257, 17.765], [5.937, 4.268, 17.814], [0.593, 8.273, 17.758], [2.836, 3.645, 17.813], [5.494, 7.671, 17.798], [0.173, 11.666, 17.746], [4.38, 9.976, 18.415], [7.057, 1.948, 18.444], [1.714, 5.966, 18.443], [4.604, 2.289, 19.234], [7.276, 6.297, 19.203], [1.93, 10.298, 19.169], [1.498, 1.626, 19.196], [4.163, 5.635, 19.23], [6.838, 9.644, 19.173], [5.722, 11.972, 19.841], [0.378, 3.958, 19.862], [3.054, 7.969, 19.84], [3.246, 0.256, 20.638], [5.93, 4.267, 20.679], [0.579, 8.278, 20.626], [2.846, 3.65, 20.668], [5.529, 7.665, 20.642], [0.181, 11.667, 20.624], [7.062, 1.954, 21.262], [1.712, 5.961, 21.256], [4.388, 9.971, 21.227], [4.617, 2.291, 22.109], [7.281, 6.288, 22.105], [1.937, 10.31, 22.064], [4.155, 5.627, 22.12], [6.837, 9.633, 22.07], [1.494, 1.627, 22.105], [5.707, 11.974, 22.85], [0.38, 3.958, 22.888], [3.069, 7.969, 22.852]]}}, {"contact_face": "(10-10)", "contact_strains_percent": [0.9, -5.0], "area_angstrom2": 96.3, "formula": "Ge55Se55Ta29Zn48", "electron_barrier_eV": 1.25, "hole_barrier_eV": 1.04, "interface_energy_J_per_m2": 1.08, "rough_electron_barriers_at_the_semiconductors_upper_and_lower_faces_from_the_field_in_its_middle_eV": [1.31, 1.2], "k_mesh": [4, 2, 1], "largest_force_eV_per_angstrom": 0.105, "relaxation_settled": true, "thickest_mixed_layer_angstrom": 0.4, "contact_atoms": 84, "contact_atoms_over_3.6_angstrom_from_the_semiconductors": 61, "structure_from_the_learned_potential": {"lattice_angstrom": [[8.015, 0.0, 0.0], [0.0, 12.022, 0.0], [0.855, -0.014, 39.396]], "species": ["Ge", "Ge", "Ge", "Ta", "Ta", "Ta", "Ta", "Ta", "Ta", "Ge", "Ge", "Ge", "Ge", "Ge", "Ge", "Ge", "Se", "Ge", "Ge", "Ta", "Ta", "Se", "Se", "Se", "Se", "Se", "Se", "Zn", "Zn", "Zn", "Zn", "Zn", "Zn", "Se", "Se", "Se", "Se", "Se", "Se", "Zn", "Zn", "Zn", "Zn", "Zn", "Zn", "Se", "Se", "Se", "Se", "Se", "Se", "Zn", "Zn", "Zn", "Zn", "Zn", "Zn", "Se", "Se", "Se", "Se", "Se", "Se", "Zn", "Zn", "Zn", "Zn", "Zn", "Zn", "Se", "Se", "Se", "Se", "Se", "Se", "Zn", "Zn", "Zn", "Zn", "Zn", "Zn", "Se", "Se", "Se", "Se", "Se", "Se", "Zn", "Zn", "Zn", "Zn", "Zn", "Zn", "Se", "Se", "Se", "Se", "Se", "Se", "Zn", "Zn", "Zn", "Zn", "Zn", "Zn", "Se", "Se", "Se", "Se", "Se", "Se", "Zn", "Zn", "Zn", "Zn", "Zn", "Zn", "Se", "Se", "Se", "Se", "Se", "Se", "Ge", "Ta", "Ta", "Ta", "Ge", "Ge", "Ge", "Ge", "Ge", "Ge", "Ge", "Ge", "Ge", "Ta", "Ta", "Ta", "Ta", "Ta", "Ta", "Ge", "Ge", "Ge", "Ge", "Ge", "Ge", "Ge", "Ge", "Ge", "Ta", "Ta", "Ta", "Ge", "Ge", "Ge", "Ge", "Ge", "Ge", "Ge", "Ge", "Ge", "Ta", "Ta", "Ta", "Ta", "Ta", "Ta", "Ge", "Ge", "Ge", "Ge", "Ge", "Ge", "Ge", "Ge", "Ge", "Ta", "Ta", "Ta", "Ge", "Ge", "Ge", "Ge", "Ge", "Ge"], "cartesian_positions_angstrom": [[6.027, 0.058, -16.074], [0.68, 8.015, -15.902], [3.388, 4.066, -15.904], [7.191, 2.434, -15.375], [4.872, 9.715, -15.359], [1.737, 10.388, -15.349], [2.275, 1.737, -15.344], [4.504, 6.395, -15.351], [7.564, 5.692, -15.349], [7.3, 9.978, -14.441], [4.757, 1.981, -14.422], [2.051, 6.082, -14.242], [5.886, 4.408, -13.793], [1.005, 3.628, -13.774], [6.147, 7.643, -13.758], [3.086, 8.697, -13.61], [1.914, 0.058, -13.373], [5.316, 11.531, -13.301], [7.6, 0.863, -13.236], [0.545, 8.003, -13.027], [3.498, 4.068, -13.026], [4.171, 9.976, -11.427], [0.073, 6.089, -11.356], [3.946, 5.97, -11.35], [3.836, 2.228, -11.291], [0.191, 9.827, -11.282], [7.848, 2.274, -11.258], [6.018, 5.99, -10.006], [6.124, 9.889, -9.951], [2.204, 10.038, -9.915], [5.853, 2.041, -9.894], [2.007, 6.022, -9.878], [1.857, 2.012, -9.889], [5.995, 11.98, -8.588], [2.006, 12.028, -8.513], [6.042, 7.95, -8.494], [5.979, 4.039, -8.487], [2.081, 8.035, -8.479], [1.943, 4.018, -8.463], [7.985, 12.015, -7.122], [0.046, 8.02, -7.101], [4.025, 12.02, -7.106], [3.973, 4.014, -7.086], [4.054, 8.007, -7.056], [7.972, 4.016, -7.052], [4.01, 1.998, -5.678], [4.007, 6.004, -5.651], [4.013, 10.026, -5.667], [-0.008, 1.987, -5.675], [0.0, 6.027, -5.657], [-0.003, 10.023, -5.68], [6.011, 10.018, -4.25], [6.011, 2.004, -4.25], [6.011, 6.011, -4.25], [2.004, 10.018, -4.25], [2.004, 2.004, -4.25], [2.004, 6.011, -4.25], [6.011, 12.022, -2.834], [6.011, 4.007, -2.834], [6.011, 8.014, -2.834], [2.004, 12.022, -2.834], [2.004, 4.007, -2.834], [2.004, 8.014, -2.834], [0.0, 8.014, -1.417], [0.0, 0.0, -1.417], [0.0, 4.007, -1.417], [4.007, 8.014, -1.417], [4.007, 0.0, -1.417], [4.007, 4.007, -1.417], [0.0, 10.018, 0.0], [0.0, 2.004, 0.0], [0.0, 6.011, 0.0], [4.007, 10.018, 0.0], [4.007, 2.004, 0.0], [4.007, 6.011, 0.0], [2.004, 6.011, 1.417], [2.004, 10.018, 1.417], [2.004, 2.004, 1.417], [6.011, 6.011, 1.417], [6.011, 10.018, 1.417], [6.011, 2.004, 1.417], [2.004, 8.014, 2.834], [2.004, 12.022, 2.834], [2.004, 4.007, 2.834], [6.011, 8.014, 2.834], [6.011, 12.022, 2.834], [6.011, 4.007, 2.834], [4.007, 4.007, 4.25], [4.007, 8.014, 4.25], [4.007, 0.0, 4.25], [0.0, 4.007, 4.25], [0.0, 8.014, 4.25], [0.0, 0.0, 4.25], [4.01, 6.0, 5.674], [3.995, 10.018, 5.683], [3.989, 2.016, 5.674], [0.029, 6.001, 5.651], [0.001, 10.021, 5.664], [-0.01, 2.008, 5.66], [6.04, 5.955, 7.052], [6.017, 10.006, 7.084], [6.002, 2.053, 7.082], [1.981, 2.031, 7.096], [1.986, 10.047, 7.112], [2.01, 5.973, 7.108], [5.893, 0.026, 8.443], [6.134, 7.949, 8.445], [2.051, 8.008, 8.48], [1.866, 0.047, 8.534], [6.107, 4.024, 8.551], [1.989, 3.989, 8.57], [4.119, 7.932, 9.79], [4.06, 3.984, 9.883], [3.891, 0.054, 9.882], [7.833, 0.196, 9.912], [0.09, 7.866, 9.94], [0.047, 4.04, 10.148], [7.624, 10.059, 11.09], [4.165, 9.974, 11.136], [4.26, 5.977, 11.28], [3.921, 2.037, 11.338], [7.677, 2.013, 11.518], [0.432, 6.047, 11.558], [2.39, 8.97, 12.456], [2.66, 6.143, 13.231], [5.623, 2.052, 13.244], [0.207, 10.03, 13.481], [1.624, 3.805, 13.844], [1.491, 0.287, 13.829], [6.762, 4.326, 13.874], [6.956, 7.769, 13.875], [4.396, 11.808, 13.898], [4.142, 8.241, 14.088], [4.185, 4.077, 14.464], [6.948, 0.072, 14.544], [1.422, 7.996, 14.796], [2.728, 10.334, 15.454], [3.027, 1.735, 15.476], [0.059, 2.378, 15.498], [5.388, 6.348, 15.511], [0.338, 5.703, 15.54], [5.748, 9.764, 15.537], [5.549, 2.059, 16.133], [2.871, 6.023, 16.179], [0.223, 10.064, 16.282], [1.778, 3.771, 16.839], [4.444, 11.804, 16.814], [7.092, 7.78, 16.888], [1.323, 0.312, 16.829], [4.004, 8.312, 16.908], [6.64, 4.29, 16.857], [4.206, 4.037, 17.648], [6.886, 0.039, 17.65], [1.541, 8.046, 17.674], [0.004, 2.372, 18.285], [2.68, 10.398, 18.292], [5.344, 6.368, 18.311], [3.084, 1.694, 18.287], [5.759, 9.73, 18.329], [0.416, 5.699, 18.299], [2.874, 6.04, 19.068], [5.554, 2.034, 19.052], [0.217, 10.055, 19.079], [1.737, 3.714, 19.771], [4.41, 11.729, 19.79], [7.078, 7.723, 19.784], [6.692, 4.365, 19.782], [1.353, 0.36, 19.796], [4.017, 8.367, 19.794], [4.211, 4.038, 20.558], [6.886, 0.031, 20.585], [1.544, 8.046, 20.586], [0.394, 5.741, 21.239], [3.066, 1.733, 21.231], [5.722, 9.744, 21.257], [0.027, 2.341, 21.234], [2.698, 10.354, 21.244], [5.366, 6.342, 21.245], [2.88, 6.04, 21.98], [5.538, 2.036, 21.949], [0.212, 10.047, 21.977], [6.642, 4.352, 22.66], [1.305, 0.365, 22.731], [3.949, 8.333, 22.725], [1.817, 3.743, 22.677], [4.437, 11.739, 22.763], [7.126, 7.733, 22.687]]}, "structure_relaxed_in_r2scan": {"lattice_angstrom": [[8.015, 0.0, 0.0], [0.0, 12.022, 0.0], [0.867, -0.01, 39.408]], "species": ["Ge", "Ge", "Ge", "Ta", "Ta", "Ta", "Ta", "Ta", "Ta", "Ge", "Ge", "Ge", "Ge", "Ge", "Ge", "Ge", "Se", "Ge", "Ge", "Ta", "Ta", "Se", "Se", "Se", "Se", "Se", "Se", "Zn", "Zn", "Zn", "Zn", "Zn", "Zn", "Se", "Se", "Se", "Se", "Se", "Se", "Zn", "Zn", "Zn", "Zn", "Zn", "Zn", "Se", "Se", "Se", "Se", "Se", "Se", "Zn", "Zn", "Zn", "Zn", "Zn", "Zn", "Se", "Se", "Se", "Se", "Se", "Se", "Zn", "Zn", "Zn", "Zn", "Zn", "Zn", "Se", "Se", "Se", "Se", "Se", "Se", "Zn", "Zn", "Zn", "Zn", "Zn", "Zn", "Se", "Se", "Se", "Se", "Se", "Se", "Zn", "Zn", "Zn", "Zn", "Zn", "Zn", "Se", "Se", "Se", "Se", "Se", "Se", "Zn", "Zn", "Zn", "Zn", "Zn", "Zn", "Se", "Se", "Se", "Se", "Se", "Se", "Zn", "Zn", "Zn", "Zn", "Zn", "Zn", "Se", "Se", "Se", "Se", "Se", "Se", "Ge", "Ta", "Ta", "Ta", "Ge", "Ge", "Ge", "Ge", "Ge", "Ge", "Ge", "Ge", "Ge", "Ta", "Ta", "Ta", "Ta", "Ta", "Ta", "Ge", "Ge", "Ge", "Ge", "Ge", "Ge", "Ge", "Ge", "Ge", "Ta", "Ta", "Ta", "Ge", "Ge", "Ge", "Ge", "Ge", "Ge", "Ge", "Ge", "Ge", "Ta", "Ta", "Ta", "Ta", "Ta", "Ta", "Ge", "Ge", "Ge", "Ge", "Ge", "Ge", "Ge", "Ge", "Ge", "Ta", "Ta", "Ta", "Ge", "Ge", "Ge", "Ge", "Ge", "Ge"], "cartesian_positions_angstrom": [[6.02, 0.045, -16.072], [0.67, 8.025, -15.91], [3.365, 4.063, -15.909], [7.165, 2.424, -15.39], [4.883, 9.684, -15.388], [1.731, 10.399, -15.328], [2.263, 1.709, -15.332], [4.461, 6.424, -15.345], [7.594, 5.66, -15.348], [7.294, 9.959, -14.456], [4.745, 2.048, -14.412], [2.034, 6.077, -14.227], [5.89, 4.476, -13.723], [1.0, 3.576, -13.709], [6.165, 7.609, -13.728], [3.075, 8.751, -13.59], [1.939, 0.055, -13.354], [5.235, 11.54, -13.303], [7.57, 0.79, -13.258], [0.538, 7.978, -13.003], [3.51, 4.094, -13.022], [4.164, 9.938, -11.431], [0.07, 6.064, -11.366], [3.951, 6.024, -11.372], [3.844, 2.227, -11.306], [0.192, 9.846, -11.292], [7.861, 2.29, -11.32], [6.005, 5.992, -9.994], [6.148, 9.869, -9.947], [2.189, 10.032, -9.909], [5.856, 2.066, -9.905], [2.015, 6.026, -9.87], [1.864, 2.03, -9.904], [5.997, 11.985, -8.611], [2.006, 12.037, -8.526], [6.05, 7.948, -8.482], [5.98, 4.04, -8.48], [2.084, 8.033, -8.468], [1.94, 4.024, -8.46], [7.983, 12.016, -7.133], [0.052, 8.017, -7.09], [4.028, 12.022, -7.118], [3.969, 4.012, -7.081], [4.057, 8.008, -7.047], [7.971, 4.017, -7.046], [4.01, 1.995, -5.681], [4.009, 6.003, -5.65], [4.016, 10.033, -5.672], [-0.009, 1.984, -5.68], [0.001, 6.025, -5.653], [-0.001, 10.028, -5.684], [6.011, 10.018, -4.25], [6.011, 2.004, -4.25], [6.011, 6.011, -4.25], [2.004, 10.018, -4.25], [2.004, 2.004, -4.25], [2.004, 6.011, -4.25], [6.011, 12.022, -2.834], [6.011, 4.007, -2.834], [6.011, 8.014, -2.834], [2.004, 12.022, -2.834], [2.004, 4.007, -2.834], [2.004, 8.014, -2.834], [0.0, 8.014, -1.417], [0.0, 0.0, -1.417], [0.0, 4.007, -1.417], [4.007, 8.014, -1.417], [4.007, 0.0, -1.417], [4.007, 4.007, -1.417], [0.0, 10.018, 0.0], [0.0, 2.004, 0.0], [0.0, 6.011, 0.0], [4.007, 10.018, 0.0], [4.007, 2.004, 0.0], [4.007, 6.011, 0.0], [2.004, 6.011, 1.417], [2.004, 10.018, 1.417], [2.004, 2.004, 1.417], [6.011, 6.011, 1.417], [6.011, 10.018, 1.417], [6.011, 2.004, 1.417], [2.004, 8.014, 2.834], [2.004, 12.022, 2.834], [2.004, 4.007, 2.834], [6.011, 8.014, 2.834], [6.011, 12.022, 2.834], [6.011, 4.007, 2.834], [4.007, 4.007, 4.25], [4.007, 8.014, 4.25], [4.007, 0.0, 4.25], [0.0, 4.007, 4.25], [0.0, 8.014, 4.25], [0.0, 0.0, 4.25], [4.015, 5.999, 5.675], [3.999, 10.02, 5.682], [3.991, 2.02, 5.674], [0.029, 6.001, 5.649], [0.001, 10.022, 5.666], [-0.008, 2.011, 5.655], [6.042, 5.959, 7.052], [6.018, 10.007, 7.084], [6.009, 2.064, 7.073], [1.981, 2.04, 7.087], [1.989, 10.047, 7.104], [2.009, 5.979, 7.098], [5.902, 0.041, 8.432], [6.134, 7.954, 8.446], [2.052, 8.008, 8.474], [1.881, 0.052, 8.515], [6.113, 4.025, 8.553], [1.982, 4.002, 8.562], [4.113, 7.948, 9.79], [4.053, 4.004, 9.871], [3.901, 0.089, 9.87], [7.852, 0.188, 9.888], [0.097, 7.888, 9.943], [0.052, 4.059, 10.158], [7.665, 10.067, 11.081], [4.241, 10.019, 11.102], [4.272, 5.985, 11.283], [3.87, 2.066, 11.344], [7.691, 1.994, 11.524], [0.44, 6.087, 11.585], [2.493, 9.146, 12.48], [2.667, 6.125, 13.221], [5.635, 2.033, 13.174], [0.256, 10.016, 13.463], [1.607, 3.846, 13.846], [1.51, 0.259, 13.803], [6.758, 4.273, 13.858], [6.904, 7.829, 13.852], [4.353, 11.866, 13.875], [4.158, 8.186, 14.051], [4.178, 4.043, 14.437], [6.918, 0.055, 14.556], [1.453, 7.974, 14.771], [2.741, 10.304, 15.453], [3.025, 1.753, 15.483], [0.048, 2.351, 15.499], [5.396, 6.287, 15.473], [0.345, 5.709, 15.556], [5.748, 9.81, 15.532], [5.541, 2.041, 16.167], [2.884, 6.006, 16.245], [0.227, 10.064, 16.279], [1.76, 3.765, 16.864], [4.42, 11.806, 16.847], [7.084, 7.777, 16.86], [1.33, 0.304, 16.833], [4.018, 8.304, 16.894], [6.659, 4.265, 16.876], [4.212, 4.033, 17.656], [6.884, 0.031, 17.65], [1.544, 8.034, 17.67], [0.007, 2.362, 18.306], [2.677, 10.388, 18.318], [5.35, 6.372, 18.317], [3.078, 1.685, 18.304], [5.758, 9.722, 18.335], [0.407, 5.684, 18.313], [2.88, 6.033, 19.046], [5.548, 2.036, 19.039], [0.213, 10.04, 19.068], [1.747, 3.714, 19.784], [4.416, 11.735, 19.79], [7.086, 7.715, 19.783], [6.679, 4.354, 19.785], [1.342, 0.347, 19.782], [4.01, 8.358, 19.799], [4.212, 4.035, 20.593], [6.884, 0.03, 20.59], [1.545, 8.037, 20.594], [0.397, 5.714, 21.252], [3.062, 1.711, 21.257], [5.729, 9.749, 21.263], [0.029, 2.334, 21.246], [2.7, 10.364, 21.261], [5.357, 6.348, 21.255], [2.876, 6.03, 22.058], [5.546, 2.038, 21.989], [0.217, 10.04, 22.002], [6.629, 4.368, 22.698], [1.307, 0.36, 22.748], [3.941, 8.358, 22.71], [1.822, 3.705, 22.681], [4.446, 11.722, 22.764], [7.147, 7.707, 22.695]]}}], "notes_on_the_results": {"notes": ["in cells 1 and 2 the two interfaces together are rich in the semiconductor's anions, as the search could choose among a face's endings and add atoms; a real contact with fewer to draw on could have another barrier", "the search could add or remove atoms at the chemical potentials given, as if from a reservoir, and the interface energy includes what that gained; had the two crystals been their only source, with pure elements left over, the same cells would give 1.59 J/m², or less if those elements reacted in turn", "the calculated gap is 0.2 to 0.4 eV narrower than the measured one"]}, "run_times": ["structure search with the learned potential PET-MAD, 3 runs (187 to 223 atoms): 912 to 1,291 s each on 16 vCPUs (AMD EPYC).", "r²SCAN relaxation in our DFT code, 2 runs (187 to 189 atoms): 207 to 552 s each on 60 vCPUs (AMD EPYC, Intel Xeon).", "r²SCAN single point in our DFT code (189 atoms): 730 s on 60 vCPUs (Intel Xeon).", "r²SCAN single point in our DFT code (187 atoms): 211 s on 60 vCPUs (Intel Xeon)."]}